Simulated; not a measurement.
{"formula": "Li4Pt3Si", "space_group": "R32", "property": "Seebeck coefficient against doping and temperature", "of": {"carriers": "holes"}, "method": {"name": "Boltzmann equation at a constant relaxation time, on HSE06's bands with spin–orbit coupling, as our own script fitted them to its levels and r²SCAN's", "program": "The DFT code and BoltzTraP2 26.3.1", "known_error": "In our tests on five undoped semimetals at 300 K, it had the wrong sign in two, and missed the measured coefficients by 8 to 79 μV/K, while it gave another, Fe₂VAl, a false gap of about 1 eV. In later tests with the DFT code on ScAs and WSi₂, whose bands overlap by over 1 eV, it had the right signs, and missed their small coefficients by up to 7 μV/K. Our only test on a doped crystal whose bands overlap by over 0.1 eV in r²SCAN was Cu₃SbSe₄, which is really a semiconductor, and there it missed measured coefficients by up to 370 μV/K."}, "notes": ["Each mass is that of one parabolic band with as many holes and the same conductivity or Seebeck coefficient. Those are of the holes alone, and count the undoped crystal's own among them.", "The values without an axis are for grains of all orientations side by side.", "While one sign of carrier conducts, the coefficient depends on how the relaxation time changes with energy, and not on its length. The second set of values has scattering in proportion to the density of states, which in doped crystals missed measurements by more, nearly always falling short, and sometimes had the wrong sign. Among undoped semimetals it had the measured sign in CoSi, NbP, NbAs, TaAs and ScAs, but on r²SCAN's bands not in Fe₂VAl.", "Doping only moves the Fermi level in the static crystal's bands, which is crude at 10²¹ per cm³. Phonon drag and polarons are left out, and whether the crystal can be so doped or so heated isn't calculated."], "caution": "Some of these results are doubtful; see the notes after them.", "values": {"net_doping_per_cm3": [1e+18, 1e+19, 1e+20, 1e+21], "seebeck_coefficient_microvolt_per_K": {"300 K": [0, 0, 0, 3], "600 K": [3, 3, 4, 6], "900 K": [5, 5, 5, 6]}, "seebeck_coefficient_with_scattering_by_density_of_states_microvolt_per_K": {"300 K": [10, 10, 10, 17], "600 K": [21, 21, 22, 23], "900 K": [27, 27, 27, 26]}, "seebeck_coefficient_by_axis_microvolt_per_K": {"a": {"300 K": [1, 1, 1, 5], "600 K": [4, 4, 4, 8], "900 K": [5, 5, 6, 8]}, "c": {"300 K": [0, 0, 0, -2], "600 K": [2, 2, 2, -1], "900 K": [5, 5, 4, 0]}}, "conductivity_over_relaxation_time_1e18_per_ohm_m_s": {"300 K": [200, 200, 200, 200], "600 K": [200, 200, 200, 200], "900 K": [200, 200, 200, 200]}, "conductivity_over_relaxation_time_by_axis_1e18_per_ohm_m_s": {"a": {"300 K": [200, 200, 200, 210], "600 K": [210, 210, 210, 210], "900 K": [210, 210, 210, 220]}, "c": {"300 K": [180, 180, 180, 180], "600 K": [170, 170, 170, 170], "900 K": [170, 170, 170, 170]}}, "undoped_seebeck_coefficient_microvolt_per_K": {"300 K": 0, "600 K": 3, "900 K": 5}, "undoped_seebeck_coefficient_with_scattering_by_density_of_states_microvolt_per_K": {"300 K": 10, "600 K": 21, "900 K": 27}, "undoped_seebeck_coefficient_by_axis_microvolt_per_K": {"a": {"300 K": 1, "600 K": 4, "900 K": 5}, "c": {"300 K": 0, "600 K": 2, "900 K": 5}}, "undoped_conductivity_over_relaxation_time_1e18_per_ohm_m_s": {"300 K": 200, "600 K": 200, "900 K": 200}, "undoped_conductivity_over_relaxation_time_by_axis_1e18_per_ohm_m_s": {"a": {"300 K": 200, "600 K": 210, "900 K": 210}, "c": {"300 K": 180, "600 K": 170, "900 K": 170}}, "undoped_carriers_of_each_sign_per_cm3": {"300 K": 1.4e+21, "600 K": 1.5e+21, "900 K": 1.6e+21}, "fermi_level_below_the_valence_band_top_eV": {"300 K": [0.47, 0.47, 0.47, 0.53], "600 K": [0.47, 0.47, 0.48, 0.54], "900 K": [0.48, 0.48, 0.48, 0.55]}, "conductivity_mass_in_electron_masses": {"300 K": [0.32, 0.32, 0.33, 0.35], "600 K": [0.34, 0.34, 0.34, 0.37], "900 K": [0.36, 0.36, 0.36, 0.39]}, "seebeck_mass_in_electron_masses": {"300 K": [0.87, 0.87, 0.87, 0.88], "600 K": [0.86, 0.86, 0.86, 0.83], "900 K": [0.82, 0.82, 0.81, 0.75]}, "highest_power_factor_over_relaxation_time_1e10_W_per_m_K2_s": {"300 K": 0.17, "600 K": 0.64, "900 K": 0.64}, "doping_at_that_power_factor_per_cm3": {"300 K": 1e+21, "600 K": 1e+21, "900 K": 9e+20}, "seebeck_coefficient_at_that_power_factor_microvolt_per_K": {"300 K": 3, "600 K": 6, "900 K": 6}, "overlap_of_these_bands_eV": 1.05}, "structure": {"cell": {"a": 6.939, "c": 16.32}, "sites": [["Li", "6c", 0, 0, 0.2257], ["Li", "18f", 0.022, 0.2613, 0.9186], ["Pt", "9d", 0.6081, 0, 0], ["Pt", "9e", 0.7387, 0, 0.5], ["Si", "6c", 0, 0, 0.3979]], "relaxed_in": "r²SCAN", "starting_structure": "a calculated one from the Materials Project"}, "ground_state": {"method": "r²SCAN", "program": "dft", "energy_above_hull_meV_per_atom": 0, "magnetic_order": "none"}, "notes_on_the_results": {"notes": ["The bands are r²SCAN's, corrected by a fit to HSE06's own levels at 46 k-points. Near the edges the fit misses a point that is left out of it by about 9 meV, on average.", "The bands have an overlap of 1.05 eV, against an overlap of 0.84 eV in r²SCAN with spin–orbit coupling. A narrow gap or an overlap can change much with the method, and these results with it. HSE06 was made self-consistent on a thin k-mesh, which can widen a narrow gap by about 0.05 eV.", "Within 0.3 eV of their top, the valence bands have maxima at a point near k = (0.17, 0.39, 0.86) (12 valleys, in one spin–orbit branch). Here k is in the reciprocal axes of the conventional cell. Valleys with a barrier of under 15 meV between them count as one. Where the coupling parts the spins, a valley that is named for a point may lie beside it.", "BoltzTraP2 interpolated the bands from 644 k-points that symmetry leaves distinct, and misses further points in and around the overlap by about 9 meV.", "If the real crystal has a gap, even HSE06 may leave it too narrow or closed, since the structure was relaxed without one, which can move the bonds that set it.", "The undoped crystal's own electrons and holes change the coefficient by 10 μV/K or more up to 10²¹ per cm³ at 300 K, up to 10²¹ at 600 K and up to 10²¹ at 900 K, and the second set's often at heavier doping and lower temperature too. Those values hang on the overlap, and on giving electrons and holes the same relaxation time.", "The undoped values hang on the overlap, and the coefficient above all on the assumption that electrons and holes have the same relaxation time.", "The highest power factor is sought among the dopings of 10¹⁷ to 10²¹ per cm³ that give the coefficient the carriers' own sign, and leave the Fermi level within 0.5 eV of the overlap. At 300 and 600 K it is still rising at one of those limits. At 300, 600 and 900 K its coefficient is under 100 μV/K in size, so the carriers' own conduction of heat would leave a poor thermoelectric."]}, "run_times": {"this_property": ["r²SCAN+SOC single point with band energies, 11 runs (16 atoms, 6×6×6 k-mesh): from 18 s (bands at 4 k-points) to 64 s (bands at 100 k-points) on 16 vCPUs (AMD EPYC), summing to 8.1 min.", "Gaussian-process model of a hybrid's correction to the bands, 4 runs: 2 s each on 4 vCPUs, summing to 8 s.", "HSE06+SOC single point with band energies, 3 runs (16 atoms, 16 k-points, light settings): from 4.3 min (bands at 12 k-points) to 5.8 min (bands at 18 k-points) on 16 vCPUs (AMD EPYC), summing to 15 min.", "BoltzTraP2, band interpolation and Boltzmann transport (16 atoms, 20 bands, 644 irreducible k-points): 77 s on 4 vCPUs (AMD EPYC).", "BoltzTraP2, band interpolation and search for valleys (16 atoms, 20 bands, 644 irreducible k-points): 40 s on 4 vCPUs (Intel Xeon).", "Together these used 6.2 vCPU-hours."]}}